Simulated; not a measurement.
{"formula": "RhPd15Cu4", "space_group": "P4/mmm", "property": "magnetocrystalline anisotropy and orbital moments", "method": {"name": "r²SCAN with spin–orbit coupling, in the projected form, by second variation, summed by tetrahedra", "program": "dft", "known_error": "On 20 ferromagnetic metals in our tests, given their measured structures and orders, it had the measured easy direction for 16 and the anisotropy constant within a factor of two for 10, but another order can reverse its sign. r²SCAN has no unique form for spins that can tilt. On 60 random magnets with small cells, in the DFT code but with smearing, older PAW data and coarser k-meshes, the spin–orbit part in its multicollinear form, which we trust less, differed from the projected form's by a median of 21%, and had the other sign for 6. In the projected form, second variation came within 10% of self-consistent runs for 56 of the 58 of those that had both."}, "notes": ["The anisotropy is for 0 K, and includes the dipolar energy. We haven't tested the orbital moments against measurements.", "An element's sites are numbered as they come in the structure.", "The remaining notes are on the crystal's structure and ground state.", "r²SCAN can give a metal moments that are too large, or that the real one lacks, and can choose the wrong order."], "caution": "The crystal's structure or ground state is in some doubt; see the notes after the results.", "values": {"anisotropy_constant_MJ_per_m3": -0.14, "anisotropy_energy_meV_per_magnetic_atom": -0.25, "easy_plane_at_right_angles_to": "c", "direction_is_clear_of_the_k_point_error": true, "spin_magnetisation_T": 0.17, "orbital_moments_μB": {"spins along c": {"Rh": 0.101, "Pd1": 0.042, "Pd2": 0.01, "Pd3": 0.024, "Pd4": 0.012, "Pd5": 0.04, "Pd6": 0.017}, "spins along a": {"Rh": 0.117, "Pd1": 0.044, "Pd2": 0.009, "Pd3": 0.029, "Pd4": 0.01, "Pd5": 0.037, "Pd6": 0.016}}}, "structure": {"cell": {"a": 3.855, "c": 19.204}, "sites": [["Rh", "1a", 0, 0, 0], ["Pd", "1c", 0.5, 0.5, 0], ["Pd", "2e", 0, 0.5, 0.5], ["Pd", "2h", 0.5, 0.5, 0.2021], ["Pd", "2h", 0.5, 0.5, 0.4009], ["Pd", "4i", 0, 0.5, 0.1024], ["Pd", "4i", 0, 0.5, 0.3016], ["Cu", "2g", 0, 0, 0.2025], ["Cu", "2g", 0, 0, 0.4007]], "relaxed_in": "r²SCAN", "starting_structure": "a calculated one from the Alexandria database"}, "ground_state": {"method": "r²SCAN", "program": "dft", "energy_above_hull_meV_per_atom": 17, "magnetic_order": "ferromagnetic", "kind_of_order_is_decided_in_this_method": false}, "notes_on_the_results": {"notes": ["Spin–orbit coupling is added to the collinear state by second variation. In r²SCAN the spin moments within atomic spheres are Rh 1.17, Pd1 0.35, Pd2 0.11, Pd3 0.23, Pd4 0.11, Pd5 0.35, Pd6 0.16 μB. The magnetic atoms are taken to be those of Rh.", "The spins lie in the plane at right angles to c. Along c they cost 0.245 meV per magnetic atom more, so K = −0.138 MJ/m³, to within about 0.031 from the k-points and how they are summed.", "In meV per magnetic atom, the energy along a less that along c is made of −0.155 from spin–orbit coupling in second variation with smearing, −0.077 from removing the smearing and −0.013 from the dipolar fields between the atoms (without a sample's shape). Half the change in each element's spin–orbit energy is Rh +0.250, Pd −0.244, Cu −0.013. That splits what two elements cause together equally between them, and would add up to the first part if second order were exact. Here the shares add up to −0.007, which is far from it, so they are at best a rough guide to which element causes the anisotropy.", "Orbital moments are means over a site's atoms, projected on orthogonalised (Löwdin) atomic orbitals, in second variation, and positive where parallel to the atom's spin.", "The anisotropy field 2|K|/M would be 1.98 T, but no field, magnetic hardness or energy product is given as a value where μ₀M is under 0.2 T.", "The dipolar part is summed over the spin density of the run without spin–orbit coupling. It leaves out each atom's field on itself, taking an atom to be all the points that lie nearest to it.", "In its projected form, r²SCAN sees the spin density only along the direction that is being tested, so a tilt of the spins away from that direction has no exchange field.", "By the DFT code's own check, second variation's spin–orbit part may be off even in sign, through terms of higher order in the coupling or too coarse a k-mesh.", "The finest k-mesh has 4,374 points. The directions' energies are summed on it by tetrahedra, which have no smearing but converge more slowly with the k-mesh. The density, the spin and orbital moments and the elements' shares have a Gaussian smearing of 0.1 eV. The PAW data and the cutoff, of 495 eV, are the defaults of the DFT code.", "The remaining notes are on the crystal's structure and ground state.", "The magnetic order is undecided, since the lowest states are too close to rank with confidence.", "The ground state leaves out spin–orbit coupling, which is strong on Rh, and can change or remove the moments, and with them the order and any gap."]}, "run_times": {"this_property": ["r²SCAN single point (20 atoms, 162 k-points, spin-polarised): 2.1 min on 8 vCPUs (Intel Xeon).", "NumPy and SciPy, dipolar sum over the spin density: 14 s on 8 vCPUs (Intel Xeon).", "r²SCAN single point with force-theorem magnetic anisotropy, continued from the converged state, 3 runs (20 atoms, 162 k-points, spin-polarised): from 1.8 min to 17 min (4,374-point k-mesh for the non-self-consistent bands) on 8 vCPUs (Intel Xeon), summing to 28 min.", "Together these used 4.0 vCPU-hours."]}}